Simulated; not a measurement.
{"formula": "Mg6Ni2Ag", "space_group": "Immm", "property": "electric field gradients and quadrupole couplings", "method": {"name": "r²SCAN", "program": "our DFT code", "known_error": "In our tests on 74 crystals, 83 quadrupole couplings of various elements lay typically 10% from the measured ones, and within 25% four times in five, though small ones can be far off."}, "notes": ["The gradients are for atoms at rest. Vzz is the tensor's principal value of largest size. A coupling is the size of eQVzz/h, for the isotope's tabulated quadrupole moment Q (Stone, IAEA, INDC(NDS)-0833, 2021). A site's number counts its element's sites in the structure's order."], "caution": "Some of these results are doubtful; see the notes after them.", "structure": {"cell": {"a": 8.236, "b": 8.534, "c": 9.189}, "sites": [["Mg", "8l", 0, 0.2029, 0.171], ["Mg", "8m", 0.2951, 0, 0.2459], ["Mg", "8n", 0.3147, 0.2812, 0], ["Ni", "4e", 0.1487, 0, 0], ["Ni", "4i", 0, 0, 0.3759], ["Ag", "2b", 0, 0.5, 0.5], ["Ag", "2d", 0.5, 0, 0.5]], "relaxed_in": "r²SCAN", "starting_structure": "a calculated one from the Alexandria database"}, "values": {"sites": {"Mg1": {"Vzz_1e21_V_per_m2": 0.83, "asymmetry": 0.54, "Vzz_axis": "along a", "isotope": "25Mg", "quadrupole_coupling_size_MHz": 3.98, "highest_NQR_line_MHz": 1.14}, "Mg2": {"Vzz_1e21_V_per_m2": 1.52, "asymmetry": 0.42, "Vzz_axis": "along b", "isotope": "25Mg", "quadrupole_coupling_size_MHz": 7.31, "highest_NQR_line_MHz": 2.12}, "Mg3": {"Vzz_1e21_V_per_m2": -1.89, "asymmetry": 0.01, "Vzz_axis": "towards a neighbouring Ni", "isotope": "25Mg", "quadrupole_coupling_size_MHz": 9.09, "highest_NQR_line_MHz": 2.73}, "Ni1": {"Vzz_1e21_V_per_m2": -1.79, "asymmetry": 0.63, "isotope": "61Ni", "quadrupole_coupling_size_MHz": 7.0, "highest_NQR_line_MHz": 3.73}, "Ni2": {"Vzz_1e21_V_per_m2": -2.09, "asymmetry": 0.78, "isotope": "61Ni", "quadrupole_coupling_size_MHz": 8.2, "highest_NQR_line_MHz": 4.49}, "Ag1": {"Vzz_1e21_V_per_m2": -14.6, "asymmetry": 0.12}, "Ag2": {"Vzz_1e21_V_per_m2": -4.84, "asymmetry": 0.93}}}, "ground_state": {"method": "r²SCAN", "program": "our DFT code", "energy_above_hull_meV_per_atom": 23, "magnetic_order": "none"}, "notes_on_the_results": {"notes": ["The gradient at Ni1 and Ni2 is less sure than the known error says. In our repeats of gradients over 0.3 × 10²¹ V/m² that passed our other checks, our DFT code's and VASP's sizes differed by over a quarter at 17 of 48 sites of Ni and 12 of 44 of Ir, against 4% of all others.", "At Ni1, Ni2, Ag1 and Ag2, a coarser mesh of k-points may change the gradient by up to a quarter, or by 0.04 × 10²¹ V/m² where it is small.", "Where the asymmetry is near 1, Vzz's sign and axis say little."]}, "run_times": {"this_property": ["Our DFT code, r²SCAN single point with electric field gradients, 2 runs (18 atoms): 14 s (288 k-points) and 32 s (9×9×9 k-mesh) on 16 vCPUs (AMD EPYC)."]}}